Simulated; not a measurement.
{"formula": "CaH2", "space_group": "Pnma", "property": "point defect", "of": {"defect": "Fe on Ca's site"}, "method": {"name": "r²SCAN supercell at one k-point, searched from several starting structures in PBEsol, corrected for its size, and set against HSE06's band edges", "program": "VASP 6.6.1, with our DFT code for the band edges and the permittivity, and pydefect 0.10.1 for the correction", "known_error": "Twenty-nine levels of Ti to Cu, nearly all in tetrahedral semiconductors, were 0.2 eV from measured ones on average, but both in gaps of over 3.5 eV were 0.8 too high; formation energies were 0.5 eV off for Schottky and Frenkel pairs, nearly all in halides, and a like calculation of neutral oxygen vacancies was 0.8 eV off."}, "notes": ["Charges from +4 to −2 were calculated, in a supercell of 72 atoms whose images lie 9.6 Å apart. There, at one mean-value k-point, away from Γ, VASP relaxed 38 defect structures with PBEsol, and then, with r²SCAN, the best at each charge that the defect held. A relaxation stops, often at its first step in the second functional, once it is predicted to gain under 4 meV more in the first or 8 meV in the second, and that gain is counted. One that runs out of steps may have up to 50 meV left. The size correction (after Kumagai and Oba) uses a static permittivity of 10.5 to 11.1 by axis.", "The remaining notes are on the crystal's structure and ground state.", "The gap in r²SCAN is typically 20 to 30% too narrow, by our tests."], "caution": "The crystal's structure or ground state is in some doubt; see the notes after the results.", "values": {"host_band_gap_eV": 4.05, "stable_charges": [4, 2, 1, 0, -1], "further_charges_may_be_stable": true, "transition_levels": [{"charges": "+4/+2", "above_valence_band_eV": 0.88, "below_conduction_band_eV": 3.18}, {"charges": "+2/+1", "above_valence_band_eV": 1.81, "below_conduction_band_eV": 2.24}, {"charges": "+1/0", "above_valence_band_eV": 1.99, "below_conduction_band_eV": 2.06}, {"charges": "0/-1", "above_valence_band_eV": 2.89, "below_conduction_band_eV": 1.17}], "formation_energy_with_fermi_level_at_valence_band_top_eV": {"+4": -2.42, "+3": -1.14, "+2": -0.67, "+1": 1.14, "0": 3.14, "-1": 6.02, "-2": 10.1}, "formation_energy_with_fermi_level_in_mid_gap_eV": 3.14, "growth_for_these_energies": {"favours_the_defect": "most", "chemical_potentials_from_elements_at_0_K_eV": {"Fe": 0.0, "Ca": -0.6}, "in_equilibrium_with": ["elemental Fe", "H₂ gas at 1000 K and 1 bar"]}, "unpaired_electrons": {"+4": 0, "+2": 0, "+1": 1, "0": null, "-1": 3}, "capture_of_a_carrier": {"charge_before": 1, "captures": "electron", "zero_phonon_line_eV": 2.06, "relaxation_energy_eV": 0.72, "mean_phonon_energy_meV": 115, "huang_rhys_factor": 6.3, "classical_barrier_to_nonradiative_capture_eV": 0.63, "emission_peak_if_radiative_eV": 1.34, "emission_width_at_300_K_eV": 0.68}}, "structure": {"cell": {"a": 5.888, "b": 3.555, "c": 6.759}, "sites": [["Ca", "4c", 0.2392, 0.25, 0.1111], ["H", "4c", 0.3557, 0.25, 0.4278], ["H", "4c", 0.4737, 0.25, 0.8238]], "relaxed_in": "r²SCAN", "starting_structure": "a measured one from the Crystallography Open Database"}, "ground_state": {"method": "r²SCAN", "program": "our DFT code", "energy_above_hull_meV_per_atom": 0, "magnetic_order": "none"}, "notes_on_the_results": {"notes": ["Aligned by the mean electrostatic potential, HSE06's valence-band top lies 0.34 eV below r²SCAN's, and its conduction-band bottom 0.21 eV above r²SCAN's, whose gap is 3.50 eV with the supercell's settings. Unless it is said below, a deep level stays put while those edges move, so its depth changes by that edge's shift.", "The level (+4/+2) takes more than one electron at once (negative U), and there the charge +3 lies 0.41 eV higher.", "At a charge of 0, it has 6 H at 1.64 to 1.67 Å, where Ca had 9 H at 2.24 to 2.61 Å (of which 3 H are now 3.51 to 3.83 Å away), and lies 0.8 Å off the site, and 2 H atoms have moved 0.9 to 1.1 Å off their sites. At a charge of −1, with three unpaired electrons and 97% of the atoms' spin on one Fe, it has 6 H at 1.85 to 2.11 Å, where Ca had 9 H at 2.24 to 2.61 Å (of which 3 H are now 3.38 to 3.57 Å away), and lies 0.7 Å off the site, and one H atom has moved 0.7 Å away from the defect's site. At a charge of +1, with one unpaired electron and 93% of the atoms' spin on one Fe, it has 6 H at 1.60 to 1.65 Å, where Ca had 9 H at 2.24 to 2.61 Å (of which 3 H are now 3.43 to 3.69 Å away), and lies 0.8 Å off the site, and 4 H atoms have moved 0.7 to 0.9 Å off their sites. At a charge of +2, it has 7 H at 1.51 to 1.62 Å, where Ca had 9 H at 2.24 to 2.61 Å (of which 3 H are now 3.64 to 4.23 Å away), and lies 1.2 Å off the site, and 2 H atoms have moved 1.4 Å towards the defect's site. At a charge of +4, it has 8 H at 1.53 to 1.57 Å, where Ca had 9 H at 2.24 to 2.61 Å (of which 1 H is now 3.42 Å away), and lies 0.6 Å off the site, and 2 H atoms have moved 1.4 to 1.8 Å towards the defect's site.", "At a charge of +1 the defect can capture an electron from the conduction-band bottom, which frees 2.06 eV. The atoms then move, by 1.8 amu^½ Å in mass-weighted distance, and give 0.72 eV to phonons, so the emission peaks at 1.34 eV. Of that relaxation, 0.32 eV is the correction for the cell's size, mostly for the ions' polarisation beyond it. The motion and its forces are only those within the cell. By the forces that set off that motion, the phonons' mean energy is 115 meV, and so the Huang–Rhys factor is 6.3. That makes the band 0.68 eV wide at half its height in the cold, and 0.68 eV at 300 K. The two states' parabolas cross 0.63 eV up, which is the classical barrier to capture without light. Any error in HSE06's gap passes into these energies. Stiff modes rule the phonons' mean energy, so the Huang–Rhys factor is a lower bound. This isn't the light of a transition within Fe's own d or f shells, which wasn't calculated. In our tests in GaN, this method's emission peaks were 0.15 to 0.9 eV too low.", "Where Fe has a partly filled d or f shell, its levels are less sure, since r²SCAN misplaces such a shell. The spin isn't settled, since with four unpaired electrons the charge of 0 lies only about 0.05 eV higher than with none.", "H₂ is taken as no richer than at 1000 K and 1 bar, and all else is at 0 K. With the Fermi level less than 0.61 eV above the valence-band top its energy is below zero, so it would form until it had pushed the Fermi level back.", "The size correction reaches 2.6 eV, so the energy at a charge of +4 is less sure. The charge +1 is stable by only 0.09 eV, which is within this method's error, so it may not be stable at all. No charge more positive than +4 was calculated, though it may reach one, so a level may be missing, and the formation energy too high. An electron that might trap itself beside it wasn't sought. Only the nearest neighbours are listed, so longer bonds may be left out. HSE06 often makes so wide a gap too narrow, by a few tenths of an eV or, in the widest, by over 2 eV, so levels may lie further from one edge or both than is given, and one just inside the true gap may be missed. The edges' error also passes into the formation energies of charged states, and of those with a shallow or localised carrier.", "The remaining notes are on the crystal's structure and ground state.", "Only estimates put some other structures of this formula higher, so one may still be lower. They rest partly on a stored DFT result in VASP's r²SCAN, shifted by a fit to the scale of our DFT code's r²SCAN, and partly on a structure that a learned potential relaxed, and DFT didn't."]}, "run_times": {"this_property": ["Our DFT code, r²SCAN single point (12 atoms, 60 k-points): 5 s on 4 vCPUs (AMD EPYC).", "Our DFT code, HSE06 single point with band energies (12 atoms, 54 k-points, bands at 5 k-points): 27 s on 16 vCPUs (AMD EPYC).", "Our DFT code, r²SCAN single point with band energies (12 atoms, 160 k-points, bands at 4 k-points): 8 s on 4 vCPUs (AMD EPYC).", "Our DFT code, r²SCAN DFPT Γ-point phonons, permittivity and Born charges with their ground state (12 atoms, 60 k-points, further k-points of its own for the field's response): 12 s on 16 vCPUs (AMD EPYC).", "pydefect, finite-size charge corrections, 41 runs: 2 to 3 s each on 4 vCPUs, summing to 90 s.", "Its runs, timed or not, include those on the perfect crystal, and any on an element, but not those behind its hull of competing phases."]}}